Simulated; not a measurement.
{"material": "amorphous SiO₂/largely crystalline HfO₂ with an oxide layer of Ho, at 3.6×10¹⁴ cations/cm²", "family": "thinner and thicker dipole layers between amorphous silica and largely crystalline hafnia", "design": {"dopant": "Ho", "codopant": null, "share": 50, "cations": 4}, "added_cations_1e14_per_cm2": {"Ho": 3.63}, "method": "Learned potentials made this structure. NEP89 quenched the two films, and PET-MAD relaxed them, and then, with every mass set to 25 u, melted the middle of the stack at 5000 K, held it at 3200 K for 4.5 ps, cooled it to 1400 K in 9 ps and then to 100 K, and relaxed it. r²SCAN in our DFT code at 500 eV (PAW, Γ point, dipole correction) then relaxed it for up to 12 steps, towards 0.12 eV/Å. Atoms tagged 0 stayed where the potentials put them, and those tagged 2 moved as one body. The undoped stacks' and crystalline oxides' values were calculated beforehand in our DFT code, with the same PAW files. A threshold shift is the vacuum step of a blank, which is the same stack with a layer of HfO₂, less this stack's. The learned potential is poor for open 4f shells, so it melted Y in place of Ho, and only the DFT relaxation tells the two apart. There Ho is trivalent, with its 4f electrons held in the core, so their levels are left out of the gap. The blank's layer has as many cations as this one. What HSE06 adds to the blank is taken from a blank with eight. No cell was tested for whether bonds still join the silica to the hafnia.", "check_against_measurements": "At this dose the method failed its check. With La, Al and Y, mean shifts from the blank were 0.165 V off, where predicting no shift gives 0.166, though the three came out in the measured order. From the stack with no layer, which wasn't the check's zero, they were 0.05 V off. The measured values were interpolated or scaled from other doses, and the other elements and quantities are unchecked at this one. No measured shift was compared for Ho.", "limits": "There is no silicon channel, gate metal or fixed charge, and the layer was put at the interface by hand. The potentials have no explicit long-range electrostatics. PET-MAD's energies favour large dipoles more than r²SCAN's do, so it probably exaggerates differences between layers. The slab's free faces can set its gap. The melt's height is fixed by an assumed volume for each oxide, which the added thickness mostly repeats.", "note": "This is one small glass. Its step scatters from glass to glass by 0.6 to 1.2 V, depending on the layer, so only the mean of many is a prediction. A state's shares are as our DFT code divides it among the atoms, and another division would give other shares.", "caution": "Some of these results are doubtful; see the notes after them.", "zero_of_the_shifts": "The blank only adds HfO₂ to HfO₂, which should shift nothing, yet its vacuum step lies 0.21 ± 0.05 V from that of the stack with no layer, for an unknown cause. So the zero of these shifts is unsure by about that much, and those from the blank were mostly more negative than the measured ones. This layer's mean shift is negative from the blank and positive from the stack with no layer, so the calculation doesn't show which way it moves a threshold.", "threshold_shift_of_all_cells_V": {"mean": -0.063, "standard_error": 0.062, "cells": 128, "mean_from_the_stack_with_no_layer": 0.15}, "r2SCAN": {"vacuum_step_hafnia_less_silica_eV": -1.358, "slab_gap_eV": 4.529, "highest_filled_state_shares": {"Si": 0.01, "O": 0.94, "Hf": 0.04, "Ho": 0.0}, "lowest_empty_state_shares": {"Si": 0.0, "O": 0.4, "Hf": 0.6, "Ho": 0.0}, "threshold_shift_V": 0.206, "largest_force_left_eV_per_angstrom": 0.068, "dopants": {"Ho": {"effective_coordination_number": 5.1, "oxygen_bond_angstrom": 2.263, "share_of_its_oxygens_on_Si": 0.56, "share_of_its_oxygens_on_Hf": 0.62}}, "Si_O_Si_bridges": 43, "oxygens_on_one_Si": 10, "O_O_bonds": 0}, "structure_from_the_learned_potentials": {"cell_angstrom": [10.5, 10.5, 28.0], "elements": "Si O O O O Si O Si O O O O O O O O Si O O O O Si Si O Si Si Si Si O O O O O O O O O Si O O O Si Si O O O Si O Si Si Si Si O O Si O O O O O O O Si Si O O Si Si O Si O O Hf O O O Hf O O Hf O Hf Hf Hf O O O Hf Hf Hf O O O O O O O O O O O Hf O Hf Hf O O O Hf Hf O Hf O Hf O O O O O Hf Hf O O O O O Hf O O O O Hf Hf O Hf O O O O O O O Hf Hf Ho O O Ho Ho O O O Ho O", "tags": "1111100110011010000000000111011101111111110010011001101101101011000000012121111111212112121212121221222211211111112122222122211122122111222212221111111111", "positions_angstrom": [[0.818, 0.261, 11.682], [6.356, 3.604, 11.172], [8.575, 7.745, 12.786], [0.05, 9.495, 12.472], [4.016, 0.081, 10.425], [8.188, 0.898, 6.89], [1.486, 5.811, 5.241], [3.814, 0.841, 11.869], [10.494, 6.276, 12.067], [5.612, 6.841, 7.238], [10.018, 4.666, 8.5], [8.557, 3.316, 10.221], [7.941, 5.853, 15.383], [2.063, 1.444, 7.861], [8.725, 9.186, 10.545], [3.98, 1.221, 5.912], [5.26, 0.381, 6.483], [0.76, 6.857, 7.556], [5.217, 0.581, 8.084], [10.128, 4.132, 5.994], [8.543, 2.496, 7.217], [6.962, 6.324, 8.036], [1.515, 7.2, 6.15], [6.756, 0.891, 6.078], [4.861, 9.972, 9.192], [1.077, 5.236, 11.395], [9.997, 2.642, 10.535], [8.525, 4.522, 14.685], [9.312, 0.175, 5.916], [2.241, 0.576, 12.371], [0.472, 3.77, 11.171], [2.179, 5.249, 12.59], [3.102, 7.544, 6.364], [10.184, 1.436, 11.646], [3.964, 2.462, 11.533], [4.813, 0.338, 13.01], [6.252, 9.406, 9.812], [1.08, 4.487, 15.37], [1.231, 10.361, 10.158], [10.476, 1.892, 9.174], [6.542, 5.239, 9.195], [5.025, 3.584, 12.066], [1.259, 4.335, 5.954], [4.125, 8.691, 8.499], [1.499, 5.742, 9.895], [7.865, 5.227, 7.171], [2.407, 1.551, 6.231], [8.156, 5.87, 10.864], [8.863, 6.229, 12.257], [0.943, 5.465, 8.378], [9.067, 4.085, 7.249], [7.742, 9.171, 9.24], [8.366, 4.958, 13.111], [0.387, 9.993, 7.78], [8.833, 9.274, 12.189], [7.812, 3.111, 15.073], [1.448, 0.438, 5.535], [7.999, 10.374, 12.939], [4.568, 5.162, 12.027], [7.754, 7.709, 8.469], [10.164, 4.269, 14.691], [8.077, 10.421, 8.235], [7.412, 4.5, 10.37], [3.602, 5.96, 13.073], [0.643, 8.482, 5.598], [5.111, 9.277, 6.159], [0.287, 9.986, 6.157], [4.492, 8.036, 7.042], [2.027, 2.975, 5.497], [0.948, 0.635, 8.781], [1.867, 4.512, 7.458], [0.851, 4.438, 17.034], [8.335, 9.699, 21.22], [8.631, 6.23, 19.058], [4.455, 9.692, 22.707], [5.857, 9.823, 18.436], [9.86, 0.898, 18.575], [5.746, 1.896, 16.24], [8.335, 0.869, 17.069], [2.092, 6.279, 17.45], [3.332, 2.661, 19.083], [4.8, 7.911, 18.625], [0.501, 0.938, 22.317], [2.065, 9.745, 17.308], [7.22, 0.95, 20.937], [0.645, 6.194, 18.838], [6.313, 9.754, 15.368], [5.752, 0.945, 22.331], [7.427, 6.169, 17.311], [3.092, 6.183, 21.226], [3.504, 7.839, 17.068], [1.646, 9.685, 22.745], [6.059, 7.726, 16.91], [4.455, 6.187, 22.708], [4.313, 5.807, 14.535], [1.647, 6.182, 22.745], [8.642, 7.972, 17.065], [6.9, 6.199, 22.759], [1.65, 2.684, 22.744], [1.607, 6.038, 15.268], [4.505, 4.442, 20.743], [0.503, 7.936, 22.322], [4.501, 0.94, 20.745], [0.502, 4.435, 22.321], [2.041, 2.58, 17.415], [2.525, 9.294, 15.25], [4.458, 2.694, 22.7], [5.925, 6.193, 18.906], [7.344, 2.737, 17.19], [9.987, 7.988, 18.612], [8.624, 4.382, 17.278], [4.694, 1.022, 18.604], [3.338, 0.976, 17.126], [9.978, 4.411, 18.695], [9.748, 0.95, 20.734], [8.596, 2.622, 19.066], [9.752, 7.944, 20.738], [4.505, 7.935, 20.748], [9.705, 9.699, 22.692], [5.752, 4.445, 22.333], [8.338, 6.198, 21.226], [2.197, 3.304, 15.285], [7.223, 7.947, 20.94], [6.901, 2.696, 22.753], [6.898, 9.696, 22.75], [8.589, 9.669, 19.051], [4.824, 4.483, 18.689], [6.061, 4.53, 16.98], [1.974, 0.935, 20.929], [9.706, 6.193, 22.699], [0.604, 2.667, 18.831], [8.336, 2.699, 21.222], [3.091, 9.686, 21.228], [0.611, 9.712, 18.818], [7.333, 9.525, 17.086], [3.379, 6.259, 19.095], [9.75, 4.447, 20.737], [1.978, 7.934, 20.936], [7.222, 4.452, 20.942], [1.974, 4.435, 20.931], [5.9, 2.664, 18.768], [9.708, 2.695, 22.694], [5.754, 7.942, 22.335], [3.09, 2.687, 21.223], [6.553, 1.088, 14.116], [5.412, 3.088, 13.552], [3.395, 4.471, 17.25], [1.329, 8.016, 14.14], [4.604, 8.326, 15.089], [3.252, 7.565, 13.143], [0.918, 7.973, 17.019], [3.364, 9.661, 19.022], [4.604, 3.771, 15.427], [0.818, 0.926, 17.008]]}, "structure_after_r2SCAN": {"cell_angstrom": [10.5, 10.5, 28.0], "elements": "Si O O O O Si O Si O O O O O O O O Si O O O O Si Si O Si Si Si Si O O O O O O O O O Si O O O Si Si O O O Si O Si Si Si Si O O Si O O O O O O O Si Si O O Si Si O Si O O Hf O O O Hf O O Hf O Hf Hf Hf O O O Hf Hf Hf O O O O O O O O O O O Hf O Hf Hf O O O Hf Hf O Hf O Hf O O O O O Hf Hf O O O O O Hf O O O O Hf Hf O Hf O O O O O O O Hf Hf Ho O O Ho Ho O O O Ho O", "tags": "1111100110011010000000000111011101111111110010011001101101101011000000012121111111212112121212121221222211211111112122222122211122122111222212221111111111", "positions_angstrom": [[0.745, 0.266, 11.664], [6.319, 3.598, 11.12], [8.57, 7.698, 12.727], [0.0, 9.485, 12.455], [3.942, 0.092, 10.358], [8.188, 0.898, 6.89], [1.486, 5.811, 5.241], [3.72, 0.899, 11.766], [10.48, 6.218, 12.091], [5.612, 6.841, 7.238], [10.018, 4.666, 8.5], [8.494, 3.27, 10.133], [7.722, 5.745, 15.239], [2.063, 1.444, 7.861], [8.713, 9.182, 10.529], [3.98, 1.221, 5.912], [5.26, 0.381, 6.483], [0.76, 6.857, 7.556], [5.217, 0.581, 8.084], [10.128, 4.132, 5.994], [8.543, 2.496, 7.217], [6.962, 6.324, 8.036], [1.515, 7.2, 6.15], [6.756, 0.891, 6.078], [4.861, 9.972, 9.192], [1.031, 5.167, 11.368], [9.923, 2.605, 10.487], [8.328, 4.421, 14.548], [9.312, 0.175, 5.916], [2.16, 0.673, 12.309], [0.379, 3.732, 11.14], [2.143, 5.101, 12.539], [3.102, 7.544, 6.364], [10.073, 1.4, 11.601], [3.884, 2.507, 11.388], [4.715, 0.379, 12.89], [6.246, 9.415, 9.824], [0.88, 4.384, 15.221], [1.173, 10.336, 10.154], [10.462, 1.883, 9.142], [6.502, 5.246, 9.178], [4.959, 3.596, 11.966], [1.259, 4.335, 5.954], [4.125, 8.691, 8.499], [1.484, 5.718, 9.901], [7.865, 5.227, 7.171], [2.407, 1.551, 6.231], [8.213, 5.837, 10.752], [8.831, 6.182, 12.188], [0.943, 5.465, 8.378], [9.067, 4.085, 7.249], [7.73, 9.172, 9.23], [8.238, 4.912, 12.978], [0.387, 9.993, 7.78], [8.791, 9.247, 12.167], [7.626, 3.004, 14.922], [1.448, 0.438, 5.535], [7.926, 10.304, 12.939], [4.527, 5.185, 11.932], [7.754, 7.709, 8.469], [9.962, 4.152, 14.558], [8.077, 10.421, 8.235], [7.387, 4.48, 10.32], [3.52, 5.901, 12.992], [0.643, 8.482, 5.598], [5.111, 9.277, 6.159], [0.287, 9.986, 6.157], [4.492, 8.036, 7.042], [2.027, 2.975, 5.497], [0.948, 0.635, 8.781], [1.867, 4.512, 7.458], [0.616, 4.337, 16.878], [8.052, 9.578, 21.06], [8.36, 6.111, 18.899], [4.171, 9.572, 22.546], [5.579, 9.716, 18.282], [9.589, 0.786, 18.409], [5.51, 1.815, 16.051], [8.071, 0.754, 16.898], [1.833, 6.173, 17.308], [3.053, 2.54, 18.924], [4.536, 7.8, 18.481], [0.217, 0.817, 22.157], [1.798, 9.633, 17.147], [6.936, 0.83, 20.776], [0.383, 6.076, 18.695], [6.054, 9.668, 15.226], [5.468, 0.824, 22.17], [7.17, 6.061, 17.152], [2.809, 6.062, 21.066], [3.25, 7.721, 16.92], [1.362, 9.564, 22.584], [5.798, 7.623, 16.766], [4.171, 6.066, 22.547], [4.17, 5.738, 14.471], [1.363, 6.062, 22.584], [8.369, 7.86, 16.925], [6.616, 6.078, 22.598], [1.366, 2.563, 22.583], [1.396, 5.937, 15.113], [4.221, 4.322, 20.582], [0.219, 7.815, 22.161], [4.217, 0.82, 20.585], [0.218, 4.315, 22.16], [1.776, 2.458, 17.259], [2.29, 9.168, 15.109], [4.174, 2.574, 22.539], [5.661, 6.082, 18.753], [7.096, 2.637, 17.035], [9.72, 7.873, 18.458], [8.379, 4.272, 17.123], [4.418, 0.907, 18.461], [3.084, 0.861, 16.965], [9.724, 4.306, 18.538], [9.464, 0.829, 20.573], [8.316, 2.502, 18.9], [9.468, 7.823, 20.577], [4.221, 7.814, 20.588], [9.421, 9.578, 22.531], [5.468, 4.324, 22.172], [8.054, 6.078, 21.065], [1.987, 3.195, 15.139], [6.939, 7.826, 20.78], [6.617, 2.576, 22.592], [6.614, 9.576, 22.589], [8.312, 9.556, 18.89], [4.567, 4.374, 18.535], [5.81, 4.418, 16.823], [1.69, 0.815, 20.769], [9.422, 6.073, 22.538], [0.331, 2.556, 18.666], [8.052, 2.579, 21.061], [2.807, 9.566, 21.067], [0.334, 9.604, 18.657], [7.064, 9.412, 16.941], [3.112, 6.148, 18.942], [9.466, 4.326, 20.576], [1.695, 7.813, 20.776], [6.939, 4.331, 20.781], [1.691, 4.314, 20.77], [5.625, 2.542, 18.596], [9.424, 2.574, 22.533], [5.47, 7.822, 22.174], [2.807, 2.566, 21.062], [6.397, 1.02, 14.032], [5.281, 3.086, 13.454], [3.147, 4.362, 17.107], [1.156, 7.882, 13.946], [4.364, 8.223, 14.998], [3.11, 7.487, 13.042], [0.658, 7.855, 16.886], [3.082, 9.538, 18.86], [4.358, 3.654, 15.295], [0.55, 0.814, 16.852]]}, "notes_on_the_results": {"known_limit": "Where our DFT code holds a lanthanide's 4f shell in the core, it uses pslibrary's PAW files with an added f projector. That projector was set by agreement with VASP, so a repeat in VASP isn't wholly independent. "}, "run_times": ["melt and quench of 2 cells with the learned potential PET-MAD, 64 runs (154 atoms): 1,901 to 5,498 s each on 4 vCPUs (AMD EPYC, Intel Xeon).", "r²SCAN relaxation in our DFT code, 128 runs (154 atoms): 103 to 530 s each on 16 vCPUs (AMD EPYC, Intel Xeon).", "HSE06 single point in our DFT code, 4 runs (154 atoms): 610 to 1,066 s each on 16 vCPUs (AMD EPYC, Intel Xeon)."]}